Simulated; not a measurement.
{"formula": "CaCo2Ga2", "space_group": "I4/mmm", "property": "Bader charges", "method": {"name": "r²SCAN, with Bader's analysis of the density", "program": "our DFT code", "known_error": "In our tests on over 100 crystals, our DFT code's and VASP's mean charges of an element differed by 0.01 e in the median, and by about 0.3 e at most, in perchlorates, where our DFT code's match a calculation with all the electrons."}, "notes": ["A Bader charge is not an oxidation state: in a salt it's usually smaller, and in an alloy it also counts how the atoms share the space.", "Our own script averages the atoms' charges, and gives any maximum of the density on a bond between two like atoms of a non-metal or metalloid to those atoms.", "Electrons between the atoms, as in an electride, count as an atom's unless the density has a maximum there.", "The remaining notes are on the crystal's structure and ground state.", "r²SCAN puts the magnetic metals Cr, Fe and Co too low in energy beside many of their compounds, so one that has been made can seem unstable, most of all where that element is among its competing phases.", "r²SCAN can give a metal moments that are too large, or that the real one lacks, and can choose the wrong order."], "structure": {"cell": {"a": 4.134, "c": 9.813}, "sites": [["Ca", "2a", 0, 0, 0], ["Co", "4d", 0, 0.5, 0.25], ["Ga", "4e", 0, 0, 0.3623]], "relaxed_in": "r²SCAN", "starting_structure": "a calculated one from the Alexandria database"}, "values": {"mean_charges_e": {"Ca": 1.41, "Co": -0.37, "Ga": -0.33}, "mean_basin_volumes_Å3": {"Ca": 13.6, "Co": 16.1, "Ga": 19.0}}, "ground_state": {"method": "r²SCAN", "program": "our DFT code", "energy_above_hull_meV_per_atom": 166, "magnetic_order": "antiferromagnetic"}, "run_times": {"this_property": ["Our DFT code, r²SCAN single point with Bader charges (5 atoms, 1,152 k-points, spin-polarised): 73 s on 4 vCPUs (Intel Xeon)."]}}